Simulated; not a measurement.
{"subject": "A step of wet etching: the Ga–P bond of Ga(OH)₂(H₂O)–PH₂, attacked in water by H₃O⁺ (hydrolysis), with 2 further water molecules", "context": "The cluster is a free molecule that stands for one site of GaP, with no lattice to hold it. A metal starts with at most four neighbours here, fewer than it has in many solids, and so may react far more easily than its film. Its levels include its uptake of water, which is taken to be fast, so they aren't like for like with a nonmetal's. It can take up only the case's own few waters, which it shares with any second metal, so it may still have too few. The etchant is met in acid baths. Clusters and etchants are crossed systematically, so this needn't be a workable etch, and one step's rate isn't a film's etch rate.", "cluster_smiles": "[OH][Ga:1]([OH])(<-[OH2])[PH2:2]", "etchant_smiles": "[OH3+:3]", "numbered_atoms": "1 is the centre, 2 leaves it, and 3 or an atom like it attacks. Protons on N, O, S and halogens are free to move, so the names are of the starting forms.", "total_charge": 1, "method": {"search": "A learned potential (OrbMol-v2), with a correction for the solvent that we fitted to DFT, searched at random for the complexes, intermediates and saddles, with protons passing directly or by way of the other molecules. It kept only paths on which the named etchant breaks the named bond, though a water may bind the centre too, and which leave the cluster's other bonds whole. So an attack by another of the molecules, on another bond or on a capping group may be faster. Most of that search ran on a quicker network that we taught to copy the potential, which then refined the lowest. A second search tried more of the waters on each metal, and other ways of sharing them and their protons, at the minima and saddles of the likelier paths, and a third did so again at those that then seemed to decide the barrier. DFT converged those that seemed clearly lower, and ωB97M-V chose among them. B3LYP-D4 binds each of a metal's ligands about 10 kJ/mol more weakly than ωB97M-V. That, and its liking for H₃O⁺, were then allowed for in choosing those forms, the paths and the side wells. All structures are closed shells, so no path by way of radicals, or of the solid's own electrons and holes, was searched.", "structures_and_vibrations": "B3LYP-D4 in PySCF, in a C-PCM continuum of water with SMD's radii (but at least 2 Å for metals), then converged the lowest candidates, followed each saddle downhill to both its ends by relaxations in short steps, and gave the vibrations, by differences of its forces. Its basis is def2-SVP on H to F, and def2-TZVP on heavier atoms without the main groups' f functions, with diffuse functions on N, chalcogens and halogens. Every structure, vibration and energy here is from DFT or beyond. ", "energies": "Final energies are single points by PySCF, in the def2-TZVPD basis with density fitting, in SMD's continuum of water at 25 °C, with SMD18's radii for Br and I and at least 2 Å for each metal. Elements past Kr have def2's scalar-relativistic core potentials, and there is no other relativity, no spin–orbit coupling and no counterpoise correction. The second continuum is C-PCM, with 1.2 times the van der Waals radii (1.32 Å for H, and at least 2.4 Å for metals) and no surface tensions. The values in a vacuum are on the same structures. There most ions with two or more negative charges don't bind their last electrons, which only the basis holds in. CCSD(T) is a composite estimate of its basis limit in a vacuum, with ωB97M-V's solvation energy added: Hartree–Fock in quadruple zeta, MP2's correlation extrapolated from triple and quadruple zeta (both by PySCF), and Psi4's DLPNO-CCSD(T) less its local MP2 in triple zeta, with its normal cut-offs, but for a tight one on pairs and looser ones on triples. The bases are jun-cc-pV(n+d)Z for H, B to F and Al to Cl, cc-pwCVnZ for the d block, and aug-cc-pwCVnZ less its highest diffuse shell for the heavier p block, with core potentials from Cu on. The d block's outer cores and the heavier p block's d shells are correlated, and other cores are frozen. On 14 small reactions of ours, the local approximation was 0.014 eV (0.6% of their mean size) from canonical CCSD(T) on average, and at most 0.04 eV (3%), and bound every complex a little too weakly.", "charges_and_bond_orders": "Charges, Wiberg's bond orders (both in intrinsic atomic orbitals) and frontier levels are ωB97M-V's in SMD. Atoms are numbered by their lines in that point's own structure, and angles are in degrees.", "free_energies": "A free energy adds to each method's energy the zero-point and thermal terms of a rigid rotor and harmonic oscillator, with Grimme's free-rotor entropy for soft modes, at 1 mol/L. Each state is the lowest arrangement that was found for it, with no symmetry number or entropy of conformers, so values are for one bond. Changes of conformer and of hydrogen bonds, the moves of protons away from an intermediate's centre or within the reactants' and products' complexes, and a metal's uptake of water are all taken to be fast.", "barriers_and_rates": "The barrier is the largest rise in free energy along the path, from the separate reactants, their complex, or any intermediate that is reached before that rise's top. B3LYP-D4, with estimated thermal terms, judges which minima off the path are so reached. But where such a minimum seemed deep enough to raise the barrier, and its way in lay within about 30 kJ/mol of that top, ωB97M-V at 25 °C settles it for all methods. Every method's barrier is along the path that is lowest by ωB97M-V, which needn't be its own lowest. Rates are Eyring's, with no tunnelling or recrossing. The continuum is that of pure water at 25 °C at every temperature, which is a rough stand-in for a hot or concentrated bath, and its own entropy is counted in the energy. Bringing molecules together costs a gas's entropy here, so a barrier from the separate reactants probably grows too fast with temperature, by roughly 15 kJ/mol in 100 K, and these rates give no reliable activation energy."}, "known_errors": "These calculations missed their check against measurements, in every method. On 31 measured rates of molecules in water, ωB97M-V's barriers are 13 kJ/mol (17%) off on average, which is over a hundredfold in rate. It orders 49 of 53 clearly different pairs of molecules' rates rightly, but its differences are about as far off as the measured ones are large. Against 19 etch rates of Si, Ge and their compounds, each taken as one site's barrier, it's 27 kJ/mol (30%) off, and orders only 16 of 21 clear pairs rightly, so it doesn't predict selectivities. Its 22 activation energies are 30 kJ/mol (51%) too low on average. No molecule tested an oxidation, fluoride's attack on Si, or any bond of Si or Ge but Si–O, and nothing tested HfO₂, ZrO₂, a low-k film or any III–V compound but AlN. For metals, ωB97M-V's barriers are 15 kJ/mol (29%) too low on average for eight exchanges on dissolved Al and Ga. Against nine etch rates of metals' oxides they are 44 (54%) too low, and order only 8 of 14 clear pairs rightly. Water's own path also runs in such a bath, so a barrier above water's doesn't mean that this etchant slows the step. In our own tests, three new searches in place of the one, with an earlier and less thorough way of following them up, moved 102 barriers by 4 kJ/mol (6%) on average, 13 of them by over 10, and by at most 26. Converging and vibrating the structures again in a triple-zeta basis on every atom moved 21 smaller cases' barriers by 1.2 kJ/mol (1.4%) on average, and by at most 4. The forces leave out the grid's response. Adding it, on a finer grid, moved 34 structures' free energies by 0.3 kJ/mol on average (0.4% of a typical barrier), and by at most 3.", "separate_reactants": {"about": "The zero of every level is the cluster alone at 1 mol/L, and the etchant together with its waters at 1 mol/L, each in the continuum. Its metal has taken up no more water there, so the other levels include any that it then binds.", "cluster": {"centre": "Ga2", "centre's_charge": 1.12, "centre's_neighbours": [{"atoms": "Ga2–P5", "group": "PH₂, which leaves", "length_ang": 2.334, "bond_order": 0.93, "charge": -0.23}, {"atoms": "Ga2–O1", "group": "OH", "length_ang": 1.851, "bond_order": 0.69, "charge": -0.94, "hydrogen_bonds_accepted": 0, "angle_from_the_leaving_atom": 122}, {"atoms": "Ga2–O3", "group": "OH", "length_ang": 1.849, "bond_order": 0.69, "charge": -0.94, "hydrogen_bonds_accepted": 0, "angle_from_the_leaving_atom": 123}, {"atoms": "Ga2–O4", "group": "OH₂", "length_ang": 2.085, "bond_order": 0.33, "charge": -0.68, "hydrogen_bonds_accepted": 0, "angle_from_the_leaving_atom": 106}], "highest_filled_eV": -9.185, "lowest_empty_eV": 0.52}, "etchant_with_its_waters": {"molecules": "H₃O⁺ + 2 H₂O", "highest_filled_eV": -12.399}}, "mechanism": "hydrolysis, in which the metal's uptake of water isn't counted as a step of its own", "lowest_path_found": [{"point": "the reactants' complex", "molecules": "GaH₇PO₃⁺ + 3 H₂O", "free_energy_at_25_C_kJ_per_mol": {"ωB97M-V": -27.1, "PBE0-D3(BJ)": -34.0, "r²SCAN-D4": -31.4, "LC-ωPBE-D3(BJ)": -25.2, "CCSD(T)": -23.8, "ωB97M-V in C-PCM": -39.5}, "energy_without_thermal_terms_by_ωB97M-V_kJ_per_mol": -88.2, "centre": "Ga2", "centre's_charge": 1.15, "centre's_neighbours": [{"atoms": "Ga2–P5", "group": "PH₂, which leaves", "length_ang": 2.318, "bond_order": 1.0, "charge": -0.17}, {"atoms": "Ga2–O1", "group": "OH₂", "length_ang": 1.96, "bond_order": 0.45, "charge": -0.7, "hydrogen_bonds_accepted": 0, "angle_from_the_leaving_atom": 113}, {"atoms": "Ga2–O3", "group": "OH₂", "length_ang": 1.976, "bond_order": 0.43, "charge": -0.7, "hydrogen_bonds_accepted": 0, "angle_from_the_leaving_atom": 113}, {"atoms": "Ga2–O7", "group": "OH", "length_ang": 1.847, "bond_order": 0.68, "charge": -0.87, "hydrogen_bonds_accepted": 1, "angle_from_the_leaving_atom": 125}]}, {"point": "saddle 1", "what": "Between the two ends of its descents, H15 moves from O6 to O7, H16 moves from O3 to O6 and H19 moves from O7 to P5.", "unstable_mode_per_cm": "1136i", "that_mode_mostly_changes": ["O7–H19", "P5–H19"], "free_energy_at_25_C_kJ_per_mol": {"ωB97M-V": 43.5, "PBE0-D3(BJ)": 24.7, "r²SCAN-D4": 23.5, "LC-ωPBE-D3(BJ)": 30.3, "CCSD(T)": 47.0, "ωB97M-V in C-PCM": 32.6}, "energy_without_thermal_terms_by_ωB97M-V_kJ_per_mol": -10.3, "centre": "Ga2", "centre's_charge": 1.2, "centre's_neighbours": [{"atoms": "Ga2–P5", "group": "PH₃, which leaves", "length_ang": 2.35, "bond_order": 0.81, "charge": 0.02}, {"atoms": "Ga2–O1", "group": "OH", "length_ang": 1.834, "bond_order": 0.73, "charge": -0.92, "hydrogen_bonds_accepted": 0, "angle_from_the_leaving_atom": 123}, {"atoms": "Ga2–O3", "group": "OH", "length_ang": 1.854, "bond_order": 0.66, "charge": -0.88, "hydrogen_bonds_accepted": 1, "angle_from_the_leaving_atom": 108}, {"atoms": "Ga2–O4", "group": "OH₂", "length_ang": 1.988, "bond_order": 0.41, "charge": -0.71, "hydrogen_bonds_accepted": 0, "angle_from_the_leaving_atom": 106}], "other_changing_bonds": [{"atoms": "P5–H19", "length_ang": 1.667, "bond_order": 0.56}, {"atoms": "O7–H19", "length_ang": 1.278, "bond_order": 0.36}]}, {"point": "intermediate 1", "what": "an intermediate with the bond whole, and no new group other than water on the metal", "molecules": "GaH₇PO₃⁺ + 3 H₂O", "free_energy_at_25_C_kJ_per_mol": {"ωB97M-V": -5.2, "PBE0-D3(BJ)": -12.2, "r²SCAN-D4": -11.7, "LC-ωPBE-D3(BJ)": -19.2, "CCSD(T)": -7.7, "ωB97M-V in C-PCM": -15.8}, "energy_without_thermal_terms_by_ωB97M-V_kJ_per_mol": -55.2, "centre": "Ga2", "centre's_charge": 1.26, "centre's_neighbours": [{"atoms": "Ga2–P5", "group": "PH₃, which leaves", "length_ang": 2.416, "bond_order": 0.66, "charge": 0.3}, {"atoms": "Ga2–O1", "group": "OH", "length_ang": 1.836, "bond_order": 0.69, "charge": -0.88, "hydrogen_bonds_accepted": 1, "angle_from_the_leaving_atom": 110}, {"atoms": "Ga2–O3", "group": "OH", "length_ang": 1.824, "bond_order": 0.74, "charge": -0.91, "hydrogen_bonds_accepted": 0, "angle_from_the_leaving_atom": 113}, {"atoms": "Ga2–O4", "group": "OH₂", "length_ang": 1.925, "bond_order": 0.47, "charge": -0.72, "hydrogen_bonds_accepted": 0, "angle_from_the_leaving_atom": 103}], "imaginary_modes_counted_as_real_per_cm": ["132i"]}, {"point": "saddle 2", "what": "Between the two ends of its descents, Ga2–P5 breaks.", "unstable_mode_per_cm": "25i", "that_mode_mostly_changes": ["Ga2–P5"], "free_energy_at_25_C_kJ_per_mol": {"ωB97M-V": -12.7, "PBE0-D3(BJ)": -5.3, "r²SCAN-D4": -10.7, "LC-ωPBE-D3(BJ)": -11.1, "CCSD(T)": -8.8, "ωB97M-V in C-PCM": -20.1}, "energy_without_thermal_terms_by_ωB97M-V_kJ_per_mol": -60.0, "note": "By ωB97M-V, with the thermal terms, it lies under a neighbouring minimum, and so is no barrier from that side.", "centre": "Ga2", "centre's_charge": 1.36, "centre's_neighbours": [{"atoms": "Ga2–P5", "group": "PH₃, which leaves", "length_ang": 3.356, "bond_order": 0.17, "charge": 0.1}, {"atoms": "Ga2–O1", "group": "OH", "length_ang": 1.819, "bond_order": 0.73, "charge": -0.92, "hydrogen_bonds_accepted": 0, "angle_from_the_leaving_atom": 83}, {"atoms": "Ga2–O3", "group": "OH₂", "length_ang": 1.951, "bond_order": 0.44, "charge": -0.7, "hydrogen_bonds_accepted": 0, "angle_from_the_leaving_atom": 81}, {"atoms": "Ga2–O4", "group": "OH", "length_ang": 1.816, "bond_order": 0.74, "charge": -0.92, "hydrogen_bonds_accepted": 0, "angle_from_the_leaving_atom": 83}, {"atoms": "Ga2–O7", "group": "OH₂", "length_ang": 1.963, "bond_order": 0.43, "charge": -0.69, "hydrogen_bonds_accepted": 0, "angle_from_the_leaving_atom": 176}]}, {"point": "the products' complex", "molecules": "GaH₆O₄⁺ + H₃P + 2 H₂O", "free_energy_at_25_C_kJ_per_mol": {"ωB97M-V": -20.1, "PBE0-D3(BJ)": -16.6, "r²SCAN-D4": -19.4, "LC-ωPBE-D3(BJ)": -21.3, "CCSD(T)": -19.2, "ωB97M-V in C-PCM": -24.1}, "energy_without_thermal_terms_by_ωB97M-V_kJ_per_mol": -63.7, "centre": "Ga2", "centre's_charge": 1.44, "centre's_neighbours": [{"atoms": "Ga2–P5", "group": "PH₃, which leaves", "length_ang": 4.149, "bond_order": 0, "charge": 0.07}, {"atoms": "Ga2–O1", "group": "OH₂", "length_ang": 1.941, "bond_order": 0.45, "charge": -0.7, "hydrogen_bonds_accepted": 0}, {"atoms": "Ga2–O3", "group": "OH", "length_ang": 1.815, "bond_order": 0.75, "charge": -0.92, "hydrogen_bonds_accepted": 0}, {"atoms": "Ga2–O4", "group": "OH", "length_ang": 1.814, "bond_order": 0.75, "charge": -0.92, "hydrogen_bonds_accepted": 0}, {"atoms": "Ga2–O6", "group": "OH₂", "length_ang": 1.945, "bond_order": 0.44, "charge": -0.69, "hydrogen_bonds_accepted": 0}]}], "barrier": {"at_25_C_kJ_per_mol": {"ωB97M-V": 70.6, "PBE0-D3(BJ)": 58.7, "r²SCAN-D4": 54.8, "LC-ωPBE-D3(BJ)": 55.5, "CCSD(T)": 70.8, "ωB97M-V in C-PCM": 72.1}, "range_over_the_methods_kJ_per_mol": 17.3, "that_range_as_percent_of_ωB97M-V's_barrier": 24, "by_ωB97M-V_it_runs": "from the reactants' complex to saddle 1", "its_parts_by_ωB97M-V_kJ_per_mol": {"energy_in_a_vacuum": 111.3, "the_continuum": -33.5, "zero_point_energy": -11.1, "thermal_enthalpy": -2.3, "minus_T_times_entropy": 6.1}, "the_same_rise_by_the_structures'_B3LYP-D4_kJ_per_mol": 61.9}, "rates": [{"celsius": 25, "barrier_by_ωB97M-V_kJ_per_mol": 70.6, "log10_of_the_rate_per_second_with_1_mol_per_L_of_etchant": {"ωB97M-V": 0.4, "PBE0-D3(BJ)": 2.5, "r²SCAN-D4": 3.2, "LC-ωPBE-D3(BJ)": 3.1, "CCSD(T)": 0.4, "ωB97M-V in C-PCM": 0.2}}, {"celsius": 80, "barrier_by_ωB97M-V_kJ_per_mol": 71.5, "log10_of_the_rate_per_second_with_1_mol_per_L_of_etchant": {"ωB97M-V": 2.3, "PBE0-D3(BJ)": 4.0, "r²SCAN-D4": 4.6, "LC-ωPBE-D3(BJ)": 4.5, "CCSD(T)": 2.3, "ωB97M-V in C-PCM": 2.1}}, {"celsius": 160, "barrier_by_ωB97M-V_kJ_per_mol": 72.8, "log10_of_the_rate_per_second_with_1_mol_per_L_of_etchant": {"ωB97M-V": 4.2, "PBE0-D3(BJ)": 5.6, "r²SCAN-D4": 6.1, "LC-ωPBE-D3(BJ)": 6.0, "CCSD(T)": 4.1, "ωB97M-V in C-PCM": 4.0}}], "net_reaction": {"about": "That bond's reaction with the neutral reagent, between separate molecules in the continuum with no explicit water, each at 1 mol/L but for water, which is pure. Against eight measured equilibria, ωB97M-V's net reactions are 28 kJ/mol (109%) too favourable for the four in which HF replaces a borate's OH, and 6 (47%) off on average for the rest.", "smiles": "O + [OH][Ga]([OH])(<-[OH2])[PH2] >> P + [OH][Ga]([OH])([OH])<-[OH2]", "free_energy_at_25_C_kJ_per_mol": {"ωB97M-V": -19.5, "PBE0-D3(BJ)": -9.1, "r²SCAN-D4": -17.5, "LC-ωPBE-D3(BJ)": -17.4, "CCSD(T)": -17.9, "ωB97M-V in C-PCM": -21.0}, "energy_without_thermal_terms_by_ωB97M-V_kJ_per_mol": -0.2}, "starts_in_the_search": 11125, "doubts": ["Some of these results are doubtful; see the notes after them."], "series": ["Ga(OH)₂(H₂O) bound to an element of group V, in which what changes is the group that leaves", "M(OH)₂(H₂O)–PH₂, in which what changes is the element M", "Ga(OH)₂(H₂O)–PH₂ with each etchant"], "structures_ang": {"the separate cluster": ["O -1.151 -0.376 1.801", "Ga -0.416 0.372 0.276", "O -0.012 2.095 0.812", "O 1.518 -0.405 0.326", "P -1.247 -0.120 -1.848", "H -1.547 -1.241 1.620", "H 0.282 2.644 0.070", "H 1.588 -1.322 0.006", "H 1.930 -0.399 1.209", "H -0.044 0.250 -2.509", "H -0.902 -1.498 -1.764"], "the reactants' complex": ["O 1.847 0.699 0.131", "Ga 0.546 0.573 -1.330", "O 0.147 -1.349 -1.107", "O 0.971 0.255 2.490", "P 1.451 1.078 -3.404", "O -1.489 -2.041 0.739", "O -0.841 1.488 -0.523", "O -1.622 0.442 1.775", "H 2.665 0.191 0.003", "H 1.516 0.522 1.093", "H 1.249 0.942 3.116", "H -0.010 0.361 2.392", "H 0.233 0.787 -4.080", "H 1.984 -0.228 -3.578", "H -1.638 -1.196 1.236", "H -1.076 -2.649 1.373", "H -0.508 -1.642 -0.368", "H -1.526 1.749 -1.156", "H -0.107 -1.807 -1.926", "H -1.437 0.917 0.913", "H -2.353 0.905 2.210"], "saddle 1": ["O 2.132 0.959 2.683", "Ga 1.042 0.427 1.307", "O -0.370 -0.627 1.886", "O 0.089 2.090 0.782", "P 1.865 -0.508 -0.686", "O -1.998 -1.022 -0.166", "O -0.370 -1.841 -2.043", "O -1.779 1.594 -0.922", "H 3.032 1.149 2.378", "H -0.767 -0.306 2.710", "H 0.658 2.819 0.482", "H -0.634 1.947 0.070", "H 2.501 0.531 -1.392", "H 2.958 -1.326 -0.342", "H -1.074 -1.634 -1.346", "H -1.458 -0.928 0.676", "H -2.822 -1.473 0.070", "H -0.239 -2.806 -2.032", "H 0.672 -1.303 -1.537", "H -1.471 1.619 -1.842", "H -1.968 0.640 -0.734"], "intermediate 1": ["O -0.915 1.744 -1.351", "Ga 0.522 0.657 -1.002", "O 2.085 1.095 -1.833", "O 0.712 0.810 0.908", "P -0.088 -1.663 -1.291", "O -3.047 0.705 -0.032", "O 2.787 -0.501 1.828", "O -1.465 0.051 2.062", "H -1.052 1.880 -2.302", "H 2.740 0.384 -1.770", "H -0.120 0.520 1.427", "H 1.507 0.309 1.276", "H -0.400 -2.028 -2.610", "H 0.902 -2.581 -0.906", "H -2.128 0.264 1.351", "H -3.364 -0.072 -0.516", "H -2.325 1.087 -0.596", "H 3.006 -1.252 1.252", "H 3.586 0.051 1.827", "H -1.218 -2.046 -0.552", "H -1.723 0.587 2.829"], "saddle 2": ["O 1.190 -1.002 -0.856", "Ga -0.293 -1.022 0.197", "O -0.715 0.732 0.937", "O -1.025 -2.346 1.201", "P 1.965 -0.957 2.679", "O -0.362 2.581 -0.783", "O -1.612 -0.933 -1.254", "O -1.076 1.002 -2.946", "H 2.011 -1.067 -0.347", "H -0.307 0.952 1.792", "H -0.461 -2.597 1.948", "H -1.809 1.316 -3.502", "H 2.025 -1.972 3.667", "H 2.024 0.134 3.583", "H -2.545 -0.889 -0.985", "H -0.561 2.112 -1.627", "H -0.539 1.516 0.287", "H 3.348 -0.968 2.367", "H -1.457 -0.207 -1.937", "H 0.566 2.857 -0.852", "H -0.368 0.759 -3.566"], "the products' complex": ["O -0.102 -0.206 -1.795", "Ga -1.295 0.903 -0.739", "O -0.835 2.644 -0.961", "O -2.913 0.125 -1.002", "P -0.720 -2.696 1.244", "O -0.661 0.563 1.067", "O 2.307 0.004 -1.005", "O 1.814 1.413 1.333", "H -0.339 -1.148 -1.834", "H -1.221 3.030 -1.762", "H -3.639 0.669 -0.660", "H 0.891 -0.142 -1.513", "H -1.826 -3.454 1.700", "H -0.658 -3.266 -0.051", "H -0.662 -0.406 1.285", "H 0.275 0.900 1.238", "H 0.282 -3.512 1.824", "H 2.251 0.548 -0.184", "H 2.862 0.511 -1.619", "H 2.287 1.141 2.137", "H 1.902 2.380 1.295"]}, "notes_on_the_results": {"doubts": ["For intermediate 1: a further imaginary mode of 132i cm⁻¹ remained, though it was pushed along that mode and relaxed again.", "For saddle 2: the surface is so flat that the vibrations don't confirm it as a saddle."]}, "run_times": ["search by a learned potential (OrbMol-v2) plus a model of solvation, 6 runs (10 to 21 atoms): 83 to 1,291 s each on 16 vCPUs (AMD EPYC).", "convergence of saddles, with the descents to their ends, by B3LYP-D4 in C-PCM water, in PySCF, 2 runs (21 atoms): 390 to 438 s each on 8 vCPUs (AMD EPYC).", "relaxation of the lowest candidates by B3LYP-D4 in C-PCM water, in PySCF, 4 runs (21 atoms): 209 to 305 s each on 8 vCPUs (AMD EPYC).", "vibrations by B3LYP-D4 in C-PCM water, in PySCF, 5 runs (21 atoms): 320 to 616 s each on 16 vCPUs (AMD EPYC, Intel Xeon).", "def2-TZVPD single points in PySCF, in four functionals in SMD water, and in ωB97M-V also in C-PCM and a vacuum, 10 runs (3 to 21 atoms): 18 to 509 s each on 4 vCPUs (AMD EPYC, Intel Xeon).", "relaxation of the lowest candidates by B3LYP-D4 in C-PCM water, in PySCF, 5 runs (3 to 11 atoms): 14 to 141 s each on 4 vCPUs (AMD EPYC, Intel Xeon).", "vibrations by B3LYP-D4 in C-PCM water, in PySCF, 5 runs (3 to 11 atoms): 7 to 197 s each on 4 vCPUs (AMD EPYC).", "search by a learned potential (OrbMol-v2) plus a model of solvation, 3 runs (3 to 10 atoms): 10 to 220 s each on 4 vCPUs (AMD EPYC)."]}